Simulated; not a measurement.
{"property": "hyperfine couplings of a paramagnetic defect, as ESR and ENDOR would see them", "host": "4H-SiC", "formula": "SiC", "defect": "S on a site of C next to an interstitial N", "symbol": "S_C–N_i", "charge": 0, "spin_S": "1/2", "lies_on": "the hexagonal site of C", "method": "Every coupling is calculated by DFT, and not measured, in the plane-wave PAW program VASP 6.6.1 (a patched build), with the tensors as in Szász, Hornos, Marsman and Gali (Phys. Rev. B 88, 075202). Each is under its method's name: the screened hybrid HSE06; DD-PBE0, an unscreened hybrid with a share of 1/ε∞ = 0.151 of exact exchange (with ε∞ from r²SCAN in our DFT code); the meta-GGA r²SCAN; or the GGA PBEsol. With less exact exchange a trapped carrier tends to spread further. The cell has 160 sites, on r²SCAN's lattice from our DFT code, with the Γ point alone, a cutoff of 400 eV and the PAW files C, N, S_GW and Si_GW. The starting structure and the spin came from an earlier search over sites, shapes and spins, in r²SCAN and HSE06 in our DFT code. HSE06 relaxed it at that spin, aiming at forces under 0.05 eV/Å. Each method was then made self-consistent at that one structure and spin, from HSE06's orbitals. To show the one k-point's error, which is probably smaller in the hybrids, PBEsol was also run on a 2×2×2 Monkhorst–Pack mesh. The contact term includes VASP's perturbative term for the core's polarisation at C and N, which VASP finds with a GGA's potential in every method. It leaves out the frozen core's polarisation at S and Si. The calculation is scalar-relativistic, with no spin–orbit coupling, and so has no g shift and no orbital term. It has no vibrations either. Nuclear spins, moments and abundances are from EasySpin's table, after Stone (IAEA INDC(NDS)-0658 and 0650).", "lab_check": "For nuclei other than transition-metal guests' own, the method passed its check against 73 measured couplings of 45 centres: HSE06's median error in a coupling's size was 7%, with 65 within 30%. DD-PBE0's was 7%, r²SCAN's 10% and PBEsol's 19%. HSE06's median error in 16 measured quadrupole couplings' sizes was 8%, and 58 of 71 centres had the point group of their source's model. Signs weren't checked, and many of the measured values were read from abstracts or from others' tables. Another 8 measured centres have no finished calculation.", "known_error": "In tests in HSE06 on a few centres, the largest coupling of the atom with the most spin changed by up to 7% in a cell twice as large (5 centres, in SiC, AlN, Si₃N₄ and HfO₂), by up to 3% with a higher cutoff and finer grids (9 centres), and by under 1% when relaxed further (10). In the first two of those tests, weaker couplings changed by up to 11% and 6%. All of those were at the Γ point. For five more centres in smaller cells of InGaZnO₄, In₂O₃ and ZnO, three of them at a mean-value point, the higher cutoff and finer grids changed none by over 4%. In narrower gaps the spin reaches further, and the errors are larger: for Se⁺ in Si, in PBEsol, 512 sites on a mesh changed the nearest Si's coupling by about 20%, and a weaker one by over a factor of two. Each PAW file was tested on a few small radicals or free ions, against all-electron X2C in PySCF in the same functional, with the coupling's operator by our own code. Each isotope below has VASP's error in a for the worst test with s-like spin, and for the worst with pure p or d spin, whose a comes from polarisation alone, where there was such a test. Those errors are percentages of the all-electron HSE06 value, and a positive one lies on the side away from zero. With p or d spin, much of r²SCAN's and PBEsol's difference from HSE06 in a is this error in the core's treatment, so b and the atoms' spins compare the functionals more fairly. The field gradients weren't tested in that way. Quadrupole couplings of B, Zn, Ga, Ge and In may be somewhat off. Searching 61 defects again, with three times the random moves, found a lower state at 7 of their 183 stable charges (4%).", "definitions": "Couplings are for H = S·A·I, with the state's whole spin S, and include the sign of the isotope's magnetic moment. The isotropic part a is the contact term. The axial part b is half of the dipolar principal value of largest size, so an axial tensor has a + 2b along its axis and a − b across it. At g = 2, 28.0 MHz splits a line by 1 mT. Vzz is the electric field gradient's principal value of largest size, and η is |Vxx − Vyy|/|Vzz|. In the methods other than HSE06, b and Vzz are from the principal values whose axes lie nearest to HSE06's. An atom's spin is the net spin, in electrons, of all the space that is nearer to it than to any other atom, so a vacancy's is shared among its neighbours. The parts by angular momentum are those within its PAW sphere, which misses much of a diffuse orbital and can take in some of a neighbour's. Places are in Å from the defect's middle. They and the axes are in the Cartesian frame of the primitive cell below. A small v is a vacancy.", "notes": ["In the search this charge was never the lowest, at any Fermi level in the gap, so it would be seen only out of equilibrium, as after light or irradiation.", "In PBEsol on the mesh a level is partly filled, or a filled one lies above an empty one, so there the state isn't a gapped ground state at this spin."], "structure_in_HSE06": {"in_words": "One S lies 0.83 Å from a 4-fold site of C, with 1 N at 1.59 Å, 3 Si at 2.07 to 2.37 Å and 2 C at 2.55 to 2.61 Å. One N lies 0.84 Å from a 4-fold site of C, with 1 S at 1.59 Å and 2 Si at 1.71 to 1.73 Å. Those two atoms are 1.59 Å apart.", "atoms_as_element_x_y_z_spin": ["S -0.67 0.35 0.25 0.02", "N 0.67 -0.35 -0.25 0.00", "Si 1.83 -1.01 0.81 0.01", "Si 0.22 -0.09 -1.90 0.00", "Si 0.01 2.14 1.03 0.02", "Si -1.98 -1.12 1.09 0.25", "C 1.74 -0.97 -2.44 0.00", "C -3.20 0.03 0.25 0.04", "C -1.55 2.80 0.26 0.00"]}, "spin_on_all_atoms_by_element": {"HSE06": {"C": 0.31, "N": 0.0, "S": 0.02, "Si": 0.67}, "DD-PBE0": {"C": 0.31, "N": 0.0, "S": 0.02, "Si": 0.67}, "r²SCAN": {"C": 0.31, "N": 0.0, "S": 0.02, "Si": 0.67}, "PBEsol": {"C": 0.32, "N": 0.0, "S": 0.02, "Si": 0.65}, "PBEsol on the mesh": {"C": 0.32, "N": 0.0, "S": 0.03, "Si": 0.64}}, "isotopes": {"³³S": {"I": "3/2", "γ/2π_MHz/T": 3.272, "Q_barn": -0.0678, "natural_abundance_percent": 0.76, "tests_on_radicals": {"with s-like spin": {"all_electron_a_in_HSE06_MHz": 230, "VASP's_error_percent": {"HSE06": 1, "r²SCAN": -3, "PBEsol": 3}}, "with pure p spin": {"all_electron_a_in_HSE06_MHz": 34.3, "VASP's_error_percent": {"HSE06": -1, "r²SCAN": -18, "PBEsol": 18}}, "VASP's_error_in_b_in_HSE06_percent": 0}}, "¹⁴N": {"I": "1", "γ/2π_MHz/T": 3.078, "Q_barn": 0.02044, "natural_abundance_percent": 99.632, "tests_on_radicals": {"with s-like spin": {"all_electron_a_in_HSE06_MHz": 127, "VASP's_error_percent": {"HSE06": 2, "r²SCAN": 13, "PBEsol": 5}}, "with pure p spin": {"all_electron_a_in_HSE06_MHz": 26.2, "VASP's_error_percent": {"HSE06": 6, "r²SCAN": 67, "PBEsol": 22}}, "VASP's_error_in_b_in_HSE06_percent": 3}}, "²⁹Si": {"I": "1/2", "γ/2π_MHz/T": -8.465, "natural_abundance_percent": 4.6832, "tests_on_radicals": {"with s-like spin": {"all_electron_a_in_HSE06_MHz": -416, "VASP's_error_percent": {"HSE06": 1, "r²SCAN": -5, "PBEsol": 2}}, "with pure p spin": {"all_electron_a_in_HSE06_MHz": -145, "VASP's_error_percent": {"HSE06": 3, "r²SCAN": -15, "PBEsol": 8}}, "VASP's_error_in_b_in_HSE06_percent": -1}}, "¹³C": {"I": "1/2", "γ/2π_MHz/T": 10.708, "natural_abundance_percent": 1.07, "tests_on_radicals": {"with s-like spin": {"all_electron_a_in_HSE06_MHz": 288, "VASP's_error_percent": {"HSE06": 1, "r²SCAN": 9, "PBEsol": 5}}, "with pure p spin": {"all_electron_a_in_HSE06_MHz": 83.2, "VASP's_error_percent": {"HSE06": 5, "r²SCAN": 40, "PBEsol": 19}}, "VASP's_error_in_b_in_HSE06_percent": 3}}}, "about_the_shells": "No symmetry was imposed on the runs. The approximate point group has those of the crystal's operations that keep the nearby atoms within 0.07 Å (0.2 Å in a flexible network, if its bonds match), and the main spins and their couplings within 15%, in HSE06 or on a mesh if one was run. Spins and tensors are averaged over it, since the supercell and its k-point often have less symmetry than the defect. Where they split like nuclei by more than that, the group found is too low. A shell is the nuclei of one element that lie about as far from the defect's middle and whose principal values match within about 5% of the largest, by symmetry or by chance. Its values are their mean, and its place, neighbours and axis are those of one of them. Only the defect's own atoms, those with the most spin and the most strongly coupled are given, and none that lies nearly as close to the defect's image in the next cell. The values are for one frozen structure, whose spin can be gathered on fewer atoms than ESR finds. A real centre that hops or tunnels between like distortions shows their average, and one on another of the host's sites may differ.", "approximate_point_group": "C1", "shells": [{"nucleus": "³³S", "count": 1, "role": "the defect's own", "place_Å": "-0.67 0.35 0.25", "from_the_nearest_atom_with_the_most_spin_Å": 2.14, "neighbours": "1 N at 1.59 Å and 3 Si at 2.07 to 2.37 Å", "spin_on_each_atom": {"HSE06": 0.022, "DD-PBE0": 0.022, "r²SCAN": 0.022, "PBEsol": 0.022, "PBEsol on the mesh": 0.033}, "spin_in_its_sphere_in_HSE06": {"s": 0.006, "p": 0.01, "d": 0.002}, "isotropic_a_MHz": {"HSE06": 34.5, "DD-PBE0": 34.3, "r²SCAN": 33.1, "PBEsol": 33.9, "PBEsol on the mesh": 30.5}, "axial_b_MHz": {"HSE06": 2.14, "DD-PBE0": 2.11, "r²SCAN": 2.08, "PBEsol": 1.97, "PBEsol on the mesh": 2.25}, "principal_values_in_HSE06_MHz": [38.8, 33.2, 31.6], "axis_of_b_in_HSE06": "-0.51 -0.25 0.83", "quadrupole_coupling_eQVzz/h_MHz": {"HSE06": -32.9, "DD-PBE0": -32.3, "r²SCAN": -32.2, "PBEsol": -30.8, "PBEsol on the mesh": -30.5}, "η_in_HSE06": 0.67}, {"nucleus": "¹⁴N", "count": 1, "role": "the defect's own", "place_Å": "0.67 -0.35 -0.25", "from_the_nearest_atom_with_the_most_spin_Å": 3.07, "neighbours": "1 S at 1.59 Å and 2 Si at 1.71 to 1.73 Å", "spin_on_each_atom": {"HSE06": 0.001, "DD-PBE0": 0.001, "r²SCAN": 0.0, "PBEsol": 0.002, "PBEsol on the mesh": 0.002}, "spin_in_its_sphere_in_HSE06": {"p": -0.001}, "isotropic_a_MHz": {"HSE06": 0.55, "DD-PBE0": 0.73, "r²SCAN": 0.55, "PBEsol": 1.12, "PBEsol on the mesh": 2.54}, "core's_part_of_a_in_HSE06_MHz": 0.1, "axial_b_MHz": {"HSE06": 0.07, "DD-PBE0": 0.07, "r²SCAN": 0.08, "PBEsol": 0.08, "PBEsol on the mesh": 0.14}, "principal_values_in_HSE06_MHz": [0.7, 0.48, 0.47], "axis_of_b_in_HSE06": "0.76 0.59 0.28", "quadrupole_coupling_eQVzz/h_MHz": {"HSE06": 3.4, "DD-PBE0": 3.34, "r²SCAN": 3.42, "PBEsol": 3.13, "PBEsol on the mesh": 3.09}, "η_in_HSE06": 0.94}, {"nucleus": "²⁹Si", "count": 1, "role": "the one with the most spin in HSE06", "place_Å": "-1.98 -1.12 1.09", "neighbours": "3 C at 1.84 to 1.88 Å, 1 S at 2.14 Å and 1 Si at 2.63 Å", "spin_on_each_atom": {"HSE06": 0.251, "DD-PBE0": 0.238, "r²SCAN": 0.251, "PBEsol": 0.199, "PBEsol on the mesh": 0.183}, "spin_in_its_sphere_in_HSE06": {"s": 0.013, "p": 0.081, "d": 0.024}, "isotropic_a_MHz": {"HSE06": -109, "DD-PBE0": -101, "r²SCAN": -113, "PBEsol": -87.1, "PBEsol on the mesh": -61.8}, "axial_b_MHz": {"HSE06": -29.5, "DD-PBE0": -28.1, "r²SCAN": -29.4, "PBEsol": -23.6, "PBEsol on the mesh": -23.0}, "principal_values_in_HSE06_MHz": [-168, -79.9, -79.7], "axis_of_b_in_HSE06": "0.79 0.53 -0.31"}, {"nucleus": "¹³C", "count": 1, "place_Å": "-3.20 0.03 0.25", "from_the_nearest_atom_with_the_most_spin_Å": 1.88, "neighbours": "4 Si at 1.84 to 1.90 Å", "spin_on_each_atom": {"HSE06": 0.042, "DD-PBE0": 0.041, "r²SCAN": 0.042, "PBEsol": 0.037, "PBEsol on the mesh": 0.033}, "spin_in_its_sphere_in_HSE06": {"s": 0.009, "p": 0.014}, "isotropic_a_MHz": {"HSE06": 62.0, "DD-PBE0": 60.0, "r²SCAN": 64.3, "PBEsol": 53.6, "PBEsol on the mesh": 41.1}, "core's_part_of_a_in_HSE06_MHz": -1.33, "axial_b_MHz": {"HSE06": 2.93, "DD-PBE0": 2.83, "r²SCAN": 2.97, "PBEsol": 2.5, "PBEsol on the mesh": 2.35}, "principal_values_in_HSE06_MHz": [67.8, 59.3, 58.8], "axis_of_b_in_HSE06": "0.48 -0.53 0.70"}, {"nucleus": "¹³C", "count": 1, "place_Å": "-1.50 -0.90 2.86", "from_the_nearest_atom_with_the_most_spin_Å": 1.84, "neighbours": "4 Si at 1.84 to 1.88 Å", "spin_on_each_atom": {"HSE06": 0.038, "DD-PBE0": 0.036, "r²SCAN": 0.036, "PBEsol": 0.033, "PBEsol on the mesh": 0.029}, "spin_in_its_sphere_in_HSE06": {"s": 0.006, "p": 0.007}, "isotropic_a_MHz": {"HSE06": 41.0, "DD-PBE0": 38.5, "r²SCAN": 44.4, "PBEsol": 31.0, "PBEsol on the mesh": 44.9}, "core's_part_of_a_in_HSE06_MHz": -0.5, "axial_b_MHz": {"HSE06": 2.16, "DD-PBE0": 2.06, "r²SCAN": 2.17, "PBEsol": 1.83, "PBEsol on the mesh": 1.3}, "principal_values_in_HSE06_MHz": [45.3, 38.9, 38.7], "axis_of_b_in_HSE06": "0.57 0.20 0.80"}, {"nucleus": "¹³C", "count": 1, "caution": "Some of these results are doubtful; see the notes after them.", "place_Å": "-1.47 -2.69 0.23", "from_the_nearest_atom_with_the_most_spin_Å": 1.86, "neighbours": "4 Si at 1.86 to 1.90 Å", "spin_on_each_atom": {"HSE06": 0.03, "DD-PBE0": 0.029, "r²SCAN": 0.029, "PBEsol": 0.027, "PBEsol on the mesh": 0.021}, "spin_in_its_sphere_in_HSE06": {"s": 0.004, "p": 0.006}, "isotropic_a_MHz": {"HSE06": 27.2, "DD-PBE0": 25.7, "r²SCAN": 30.9, "PBEsol": 21.7, "PBEsol on the mesh": 7.97}, "core's_part_of_a_in_HSE06_MHz": -0.5, "axial_b_MHz": {"HSE06": 2.03, "DD-PBE0": 1.94, "r²SCAN": 2.1, "PBEsol": 1.72, "PBEsol on the mesh": 1.54}, "principal_values_in_HSE06_MHz": [31.3, 25.3, 25.1], "axis_of_b_in_HSE06": "0.78 -0.20 -0.60", "notes_on_the_results": {"caution": ["Between the one k-point and the mesh, PBEsol differs by over a third in this shell's largest hyperfine coupling, so every method is rough there."]}}, {"nucleus": "¹³C", "count": 1, "place_Å": "0.07 -3.55 2.74", "from_the_nearest_atom_with_the_most_spin_Å": 3.58, "neighbours": "4 Si at 1.88 to 1.89 Å", "spin_on_each_atom": {"HSE06": 0.005, "DD-PBE0": 0.005, "r²SCAN": 0.005, "PBEsol": 0.006, "PBEsol on the mesh": 0.006}, "spin_in_its_sphere_in_HSE06": {"s": 0.004}, "isotropic_a_MHz": {"HSE06": 27.1, "DD-PBE0": 28.6, "r²SCAN": 26.5, "PBEsol": 33.4, "PBEsol on the mesh": 26.6}, "core's_part_of_a_in_HSE06_MHz": 0.8, "axial_b_MHz": {"HSE06": 0.19, "DD-PBE0": 0.17, "r²SCAN": 0.18, "PBEsol": 0.14, "PBEsol on the mesh": 0.25}, "principal_values_in_HSE06_MHz": [27.5, 27.0, 26.8], "axis_of_b_in_HSE06": "0.75 -0.53 0.39"}, {"nucleus": "²⁹Si", "count": 1, "place_Å": "-3.05 -1.81 3.40", "from_the_nearest_atom_with_the_most_spin_Å": 2.63, "neighbours": "4 C at 1.88 to 1.89 Å and 1 Si at 2.63 Å", "spin_on_each_atom": {"HSE06": 0.06, "DD-PBE0": 0.058, "r²SCAN": 0.058, "PBEsol": 0.05, "PBEsol on the mesh": 0.045}, "spin_in_its_sphere_in_HSE06": {"p": 0.004, "d": 0.014}, "isotropic_a_MHz": {"HSE06": 4.86, "DD-PBE0": 4.62, "r²SCAN": 6.64, "PBEsol": 1.94, "PBEsol on the mesh": 0.83}, "axial_b_MHz": {"HSE06": -2.37, "DD-PBE0": -2.38, "r²SCAN": -2.28, "PBEsol": -2.27, "PBEsol on the mesh": -1.83}, "principal_values_in_HSE06_MHz": [7.36, 7.1, 0.13], "axis_of_b_in_HSE06": "-0.11 -0.02 0.99"}], "agreement_between_methods": {"about": "Each is against HSE06. The overlap is 1 − Σ|s − s′|/Σ(|s| + |s′|) over all atoms, and is 1 where their spins are the same. The counts and the mean are over the shells above that have a principal value of 5 MHz or more in HSE06, and the mean is of the changes' sizes, in the principal value whose axis lies nearest to that of HSE06's largest.", "DD-PBE0": {"overlap_of_the_atoms'_spins": 0.97, "shells_with_the_same_sign_of_a": "7 of 7", "same_strongest_shell": true, "mean_change_in_the_largest_principal_value_percent": 4}, "r²SCAN": {"overlap_of_the_atoms'_spins": 0.99, "shells_with_the_same_sign_of_a": "7 of 7", "same_strongest_shell": true, "mean_change_in_the_largest_principal_value_percent": 8}, "PBEsol": {"overlap_of_the_atoms'_spins": 0.9, "shells_with_the_same_sign_of_a": "7 of 7", "same_strongest_shell": true, "mean_change_in_the_largest_principal_value_percent": 20}}, "host_crystal": {"space_group": "P6_3mc", "primitive_cell_Å": ["3.0779 0.0000 0.0000", "-1.5390 2.6655 0.0000", "0.0000 0.0000 10.0772"], "supercell_matrix": [[0, 4, 0], [2, -1, -1], [-5, -2, 0]], "nearest_image_Å": 12.3}, "run_times": ["a rough start in PBEsol or PBEsol+U, an HSE06 relaxation, and the couplings in HSE06 and then in the three other methods, and in PBEsol on a mesh, in VASP (161 atoms): 3,804 s on 16 vCPUs (AMD EPYC)."]}